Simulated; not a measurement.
{"formula": "CaF2", "space_group": "Fm-3m", "property": "elastic stiffness", "method": {"name": "r²SCAN, from the stresses under strains of about 1% with the atoms relaxed, at 0 K", "program": "dft", "known_error": "In our tests of r²SCAN on semiconductors and insulators without moments, the bulk modulus was typically 6% from the measured one (167 crystals), and the shear modulus 4%, mostly too high (57)."}, "notes": ["The constants are the independent ones, in Voigt's notation.", "The first three moduli are a polycrystal's, as Hill's means of Reuss's and Voigt's bounds, and they give the sound speeds and the Debye temperature. The hydrostatic bulk modulus is a single crystal's, in the limit of zero pressure. The minimum conductivity is Cahill's estimate of what vibrations alone would carry in the same solid fully disordered, at high temperature, and isn't the crystal's.", "An elastically stable crystal can still have unstable vibrations.", "The remaining notes are on the crystal's structure and ground state.", "The gap of a halide in r²SCAN is typically 25 to 35% too narrow, by our tests."], "caution": "The crystal's structure or ground state is in some doubt; see the notes after the results.", "values": {"bulk_modulus_GPa": 89.6, "shear_modulus_GPa": 44.1, "young_modulus_GPa": 114, "poisson_ratio": 0.29, "elastically_stable": true, "elastic_constants_GPa": {"C11": 172, "C12": 48.6, "C44": 35.2}, "density_g_per_cm3": 3.22, "hydrostatic_bulk_modulus_GPa": 89.6, "bulk_modulus_bounds_GPa": [89.6, 89.6], "shear_modulus_bounds_GPa": [42.5, 45.7], "universal_anisotropy_index": 0.37, "bulk_over_shear_modulus": 2.03, "young_moduli_along_x_y_z_GPa": [150, 150, 150], "linear_compressibilities_along_x_y_z_per_TPa": [3.72, 3.72, 3.72], "longitudinal_sound_speed_km_per_s": 6.79, "transverse_sound_speed_km_per_s": 3.7, "mean_sound_speed_km_per_s": 4.13, "debye_temperature_K": 517, "minimum_lattice_thermal_conductivity_W_per_m_K": 1.4}, "measured": ["The measured bulk modulus is 84.5 GPa, at 298 K, by ultrasonic pulse superposition, on a single crystal (Jones, thesis, 1976).", "The measured isotropic shear modulus is 42.7 GPa, at 298 K, by ultrasonic pulse superposition, on a single crystal (Jones, thesis, 1976).", "The measured isotropic Young's modulus is 110 GPa (quoted by Sanghera et al., Materials, 2012).", "The measured hardness is 1.87 GPa, a Vickers hardness, under a 50 g load, by indentation, on a single crystal (Newberg et al., NTIS Report AD-A023 460, 1976).", "The measured Debye temperature is 514 K, from the elastic constants, on a single crystal (Huffman and Norwood, Physical Review, 1960).", "The measured elastic constants are C₁₁ = 165.1 GPa and C₄₄ = 33.8 GPa, at 298 K, by ultrasonic pulse superposition, on a single crystal (Jones, thesis, 1976).", "The measured elastic constant C₁₂ is 44.5 GPa, at room temperature, on a single crystal (quoted by Yousefpour and Bhattacharya, arXiv:2612.09144, 2026).", "Crystals usually soften as they warm, so a modulus that is measured at room temperature tends to lie below the true one at 0 K.", "A hardness depends on the load, and on the sample's defects and grain size.", "Measured: C11 165 GPa (293 K).", "Measured: C11 164 GPa (cubic, single crystal, 298 K).", "Measured: C11 164 GPa (single crystal, 300 K).", "Measured: C12 44.8 GPa (single crystal).", "Measured: C12 43.98 GPa (single crystal, 298 K).", "Measured: C44 34.7 GPa (cubic, single crystal, 298 K).", "Measured: C44 34.09 GPa (single crystal, 273.1 K).", "Measured: C44 33.78 GPa.", "Measured: Debye temperature 470 K (calorimetric, Debye fit near T = 0.3 theta).", "Measured: Debye temperature 508 K (calorimetric, low-temperature heat capacity).", "Measured: Poisson's ratio 0.28 (single crystal, typical value).", "Measured: Poisson's ratio 0.29 (fluorite).", "Measured: Poisson's ratio 0.29 (cubic, polycrystal, 293 K).", "Measured: Young's modulus 110 GPa (295.5 K, Hill average of single-crystal constants).", "Measured: Young's modulus 96 GPa.", "Measured: bulk modulus 83 GPa (fluorite).", "Measured: bulk modulus 86.3 GPa (fluorite, 298 K, adiabatic, from single-crystal constants).", "Measured: bulk modulus 81 GPa (fluorite, isothermal, zero pressure).", "Measured: density 3.18 g/cm³ (cubic, 293 K).", "Measured: density 3.18 g/cm³ (CaF2 type).", "Measured: longitudinal speed of sound 6.68 km/s (fluorite).", "Measured: longitudinal speed of sound 6.679 km/s (295.5 K, Hill average of single-crystal constants).", "Measured: longitudinal speed of sound 6.655 km/s (fluorite, 298 K, Hill average of single-crystal constants, pulse ultrasonic).", "Measured: shear modulus 42.5 GPa (fluorite).", "Measured: shear modulus 42.64 GPa (fluorite, single crystal, 293 K, Hill average from single-crystal constants, ultrasonic pulse).", "Measured: shear modulus 41.8 GPa (fluorite).", "Measured: transverse speed of sound 3.67 km/s (295.5 K, Hill average of single-crystal constants).", "Measured: transverse speed of sound 3.62 km/s (fluorite, isotropic polycrystal average).", "Measured: transverse speed of sound 3.62 km/s (fluorite)."], "structure": {"cell": {"a": 5.439}, "sites": [["Ca", "4a", 0, 0, 0], ["F", "8c", 0.25, 0.25, 0.25]], "relaxed_in": "r²SCAN", "starting_structure": "a calculated one from the Open Quantum Materials Database"}, "ground_state": {"method": "r²SCAN", "program": "dft", "energy_above_hull_meV_per_atom": 0, "magnetic_order": "none"}, "notes_on_the_results": {"notes": ["The remaining notes are on the crystal's structure and ground state.", "The crystal's relaxation began in space group Immm with 3 atoms in the primitive cell, and ended within 0.03 Å of the higher symmetry of space group Fm-3m.", "Only estimates put some other structures of this formula higher, so one may still be lower. They rest partly on a stored DFT result in the DFT code's r²SCAN+rVV10, shifted by a fit to the scale of the DFT code's r²SCAN, and partly on a structure that a learned potential relaxed, and DFT didn't."]}, "run_times": {"this_property": ["r²SCAN relaxation in a fixed cell for the elastic constants, 6 runs (3 atoms, 432 k-points): from 6 s (1 step) to 9 s (3 steps) on 4 vCPUs (AMD EPYC), summing to 46 s."]}}